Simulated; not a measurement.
{"formula": "BaCrS2", "space_group": "P4/nmm", "property": "surface energy and work function", "of": {"face": "(1 0 1)", "termination": "Ba, with S at 0.78 Å beneath it as cut"}, "method": {"name": "r²SCAN on a slab", "program": "dft", "known_error": "In our r²SCAN tests on four faces of Fe and Ni, work functions were 0.25 to 1.0 eV too low, and Fe's mean surface energy matched measurement; other magnets' are untested."}, "notes": ["The slab was started in the crystal's magnetic order, and no other was tried at the face.", "The surface stress is rough: in our test on one face of a metal, it went from 0.8 to 1.9 N/m with the mesh and the thickness.", "The moments are sizes, for each element's outermost atoms, however deep those lie. Each is within a sphere whose radius is about 0.4 of its atom's shortest bond, so a change in that bond at the face changes the value by that alone.", "The cut breaks 21.1 Ba–S (3.28 to 3.67 Å) and 4.2 Cr–S (2.43 Å) bonds per nm², for the two new faces together.", "The slab is bare and stoichiometric. A learned potential (PET-OMat) chose its cut and starting positions, from which r²SCAN relaxed it. A reconstruction may have been missed, and no other thickness was tried.", "The remaining notes are on the crystal's structure and ground state.", "r²SCAN can give a metal moments that are too large, or that the real one lacks, and can choose the wrong order.", "r²SCAN puts the magnetic metals Cr, Fe and Co too low in energy beside many of their compounds, so this crystal's energy above the hull may be too high."], "caution": "Some of these results are doubtful; see the notes after them.", "structure": {"origin_choice": 2, "cell": {"a": 4.615, "c": 9.147}, "sites": [["Ba", "2c", 0.25, 0.25, 0.3114], ["Cr", "2c", 0.25, 0.25, 0.9158], ["S", "2a", 0.75, 0.25, 0], ["S", "2c", 0.25, 0.25, 0.6512]], "relaxed_in": "r²SCAN", "starting_structure": "a measured one from the Crystallography Open Database", "slab": {"atoms": 48, "thickness_A": 12.4, "surface_cell": {"a": 4.62, "b": 20.49, "gamma": 90.0}}}, "values": {"surface_energy_J_per_m2": 0.72, "work_function_eV": null, "tensile_surface_stress_averaged_over_directions_N_per_m": -1.0, "outer_atoms_move_out_from_slab_middle_A": {"Ba": -0.51}, "moment_within_spheres_of_topmost_atoms_μB": {"Cr": 3.3}, "their_moment_within_spheres_in_the_crystal_μB": {"Cr": 3.31}}, "ground_state": {"method": "r²SCAN", "program": "dft", "energy_above_hull_meV_per_atom": 14, "magnetic_order": "antiferromagnetic", "kind_of_order_is_decided_in_this_method": false}, "notes_on_the_results": {"notes": ["The crystal has next to no gap, but the slab has one of 0.32 eV, and its Fermi level is taken at the middle of that. So its levels are unreliable, and aren't given as values.", "The remaining notes are on the crystal's structure and ground state.", "The crystal's relaxation began in space group Pmmn with 8 atoms in the primitive cell, and ended within 0.03 Å of the higher symmetry of space group P4/nmm.", "The magnetic order is undecided, since the lowest states are too close to rank with confidence.", "The Cr ions lie on a symmetry axis and, by a rough count from the net moment, may have their d level partly filled, and no run started from a Jahn–Teller distortion that alternates from ion to ion. So r²SCAN could have missed a gap that needs such a distortion, or an order of the orbitals or charges.", "The ground state's bands, in r²SCAN, touch or overlap only slightly, and that functional can close a real gap."]}, "run_times": {"this_property": ["The learned potential PET-OMat, first guess at the structure, which DFT may not use (16 atoms): 11 s on 4 vCPUs (AMD EPYC).", "The learned potential PET-OMat, screening and relaxations of candidate slabs, 3 runs (at most 96 atoms): from 34 s (1 face) to 4.1 min (13 faces) on 16 vCPUs (AMD EPYC), summing to 5.7 min.", "r²SCAN relaxation in a fixed cell, 3 runs (spin-polarised, cell with vacuum): from 19 s (16 atoms, 64 k-points, 4 steps) to 2.7 min (48 atoms, 16 k-points, 6 steps) on 16 vCPUs, summing to 5.7 min.", "r²SCAN single point, 6 runs (spin-polarised): from 27 s (16 atoms, 576 k-points) to 1.7 min (48 atoms, 36 k-points, cell with vacuum) on 16 vCPUs (AMD EPYC), summing to 5.3 min.", "r²SCAN single point with band energies (48 atoms, 36 k-points, bands at 13 k-points, spin-polarised, cell with vacuum): 92 s on 16 vCPUs (AMD EPYC).", "Together these used 4.9 vCPU-hours.", "These runs were for 3 cuts of its faces together."]}}